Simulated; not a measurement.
{"formula": "HgGa2Cl8", "space_group": "C2/m", "property": "refractive index and optical absorption", "method": {"name": "r²SCAN+rVV10 by independent particles, moved to HSE06's gap, without excitons, local fields, phonons or spin–orbit coupling", "program": "dft", "known_error": "In our tests on 54 crystals with direct gaps over 1.2 eV, it missed the refractive index measured below the gap by 3% on average, while Abbe numbers were about a quarter too high, and absorption near the edge was often only half the measured."}, "notes": ["Local fields would lower the index and the absorption most for light polarised perpendicular to its chains. If p, d or f levels of Hg form a band edge, spin–orbit coupling mixes them, which can brighten a weak or forbidden transition, though not one that parity forbids, and can shrink the spread between polarisations.", "The onsets rest on HSE06's gap, which is too narrow in such halides, and leave out excitons, which lower a real edge and so take back part of that error. In our tests on five, that gap lay from 1.5 eV under the measured edge of absorption to 0.3 above it.", "The remaining notes are on the crystal's structure and ground state.", "The crystal lies 9 meV per atom above another structure of this formula, one built by analogy with a form of CdGa₂Cl₈, in space group Pc.", "The gap of a halide in r²SCAN+rVV10 is typically 25 to 35% too narrow, by our tests."], "caution": "The crystal's structure or ground state is in some doubt; see the notes after the results.", "values": {"refractive_index_at_long_wavelengths": 1.8, "electronic_permittivity": 3.24, "refractive_index_at_589_nm": 1.84, "refractive_index_at_589_nm_by_polarisation": {"along b": 1.79, "at 38° from c": 1.85, "at 33° from a": 1.88}, "birefringence_at_long_wavelengths": 0.078, "birefringence_at_589_nm": 0.085, "abbe_number": 29, "onset_of_direct_absorption_at_1_per_μm_eV": 4.17, "onset_above_band_gap_eV": 0.15, "onset_of_direct_absorption_at_10_per_μm_eV": 4.6, "direct_absorption_at_589_nm_per_μm": 0, "efficiency_of_an_ideal_solar_cell_0.5_μm_thick_by_direct_absorption_percent": 0.0}, "structure": {"cell": {"a": 12.915, "b": 7.516, "c": 6.121, "beta": 95.22}, "sites": [["Hg", "2a", 0, 0, 0], ["Ga", "4i", 0.1848, 0, 0.6314], ["Cl", "4i", 0.1799, 0, 0.2716], ["Cl", "4i", 0.3442, 0, 0.7576], ["Cl", "8j", 0.0939, 0.2268, 0.7468]], "relaxed_in": "r²SCAN+rVV10", "starting_structure": "a calculated one from the Open Quantum Materials Database"}, "ground_state": {"method": "r²SCAN+rVV10", "program": "dft", "energy_above_hull_meV_per_atom": 9, "magnetic_order": "none"}, "notes_on_the_results": {"notes": ["Every transition is moved up by 0.91 eV, which makes the least direct gap 4.03 eV, as in HSE06. That is also its band gap.", "The transition across r²SCAN+rVV10's least direct gap, at Γ, is forbidden or nearly so: its Kane energy 2|p|²/m is under 0.01 eV. The first transition at that point whose mean Kane energy is 1 eV or more lies 0.21 eV higher.", "Some polarisation reaches 1 per μm at 4.12 eV, and at 4.35 eV all of them do, a spread of 0.23 eV. The first polarisation lies along b and the last at 7° from a, 90° apart.", "Up to 11 eV, the mean ε₂, smoothed by 0.1 eV, has 5 peaks, of which the lowest in energy and the most prominent are 1.3 at 5.2 eV, 2.1 at 7.5 eV, 4.5 at 9.0 eV and 4.3 at 10.5 eV.", "The remaining notes are on the crystal's structure and ground state.", "The crystal's relaxation moved far from the starting structure."]}, "run_times": {"this_property": ["HSE06 single point with band energies (11 atoms, 3×3×3 k-mesh, bands at 7 k-points): 51 s on 16 vCPUs (Intel Xeon).", "r²SCAN+rVV10 single point with independent-particle optics (11 atoms, 72 k-points, 36-point k-mesh for the optics, 105 bands, k·p interpolation between the k-points): 68 s on 4 vCPUs (AMD EPYC).", "r²SCAN+rVV10 single point with independent-particle optics (11 atoms, 72 k-points, 1 k-point for the optics, 24 empty bands): 32 s on 4 vCPUs (AMD EPYC).", "Together these used 20 vCPU-minutes."]}}